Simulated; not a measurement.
{"formula": "Nd3Ni13B2", "space_group": "P6/mmm", "property": "magnetic order and moments", "units": {"net spin moment": "μB per formula unit", "spin moment of Ni": "μB"}, "notes": ["An atom's calculated moment is the spin within a sphere whose radius is about 0.4 of its shortest bond. That isn't what is measured: in an ionic crystal it leaves out part of the ion's spin, a tenth in one test. So no difference from a measured moment is worked out.", "The measured volume is a single paper's, mostly at room temperature, and other papers' can differ from it by 1 or 2%.", "A hybrid's magnetic order is among a few collinear orders from r²SCAN's search.", "A ground state's net spin moment is of the spins alone.", "A ground state's spin moment of Ni is of the spin within an atomic sphere.", "A ground state's magnetic order is among collinear orders.", "The starting structure is a measured one from the Crystallography Open Database, with 18 atoms in the primitive cell.", "Our PAW files hold the 4f electrons of Nd in the core, as those of a trivalent ion, so its 4f moments and levels are left out unless a method treats that shell by name.", "Each ground state has the lowest of a few collinear magnetic orders, which needn't be the real crystal's.", "A method without structure_from relaxed the crystal itself. Its time sums all of its runs on this crystal, with any search of magnetic orders. A method with structure_from starts from that ground state, whose runs its time leaves out, and so does one with relaxed_again_from, which then relaxes the crystal by its own method. Runs on elements and free atoms, which many crystals share, are mostly left out too. Machines differ, so like runs' times can differ severalfold. K-points are counted before symmetry."], "calculated": {"the local density approximation": [{"method": "LDA", "program": "our DFT code", "qualified_as": {"magnetic order": "undecided"}, "values": {"magnetic order": "ferromagnetic", "net spin moment": 0.8, "spin moment of Ni": 0.15}, "volume_above_measured_percent": -5.9, "vCPU_hours": 3.5, "longest_run": "Our DFT code, LDA single point (36 atoms, 128 k-points, spin-polarised, light settings): 3.8 min on 16 vCPUs (Intel Xeon)"}], "GGAs": [{"method": "AM05", "program": "VASP 6.6.1", "qualified_as": {"magnetic order": "undecided"}, "values": {"magnetic order": "ferromagnetic", "net spin moment": 1.02, "spin moment of Ni": 0.22}, "volume_above_measured_percent": -3.1}, {"method": "BLYP", "program": "our DFT code", "qualified_as": {"magnetic order": "undecided", "net spin moment": "in its own antiferromagnetic order"}, "values": {"magnetic order": "antiferromagnetic", "net spin moment": 0.0, "spin moment of Ni": 0.28}, "volume_above_measured_percent": 6.8, "vCPU_hours": 3.3, "longest_run": "Our DFT code, BLYP single point with band energies (36 atoms, 300 k-points, bands at 66 k-points, spin-polarised): 2.9 min on 16 vCPUs (Intel Xeon)"}, {"method": "PBE", "program": "our DFT code", "qualified_as": {"magnetic order": "undecided", "net spin moment": "in its own antiferromagnetic order"}, "values": {"magnetic order": "antiferromagnetic", "net spin moment": 0.0, "spin moment of Ni": 0.3}, "volume_above_measured_percent": 1.7, "vCPU_hours": 6.0, "longest_run": "Our DFT code, PBE single point (36 atoms, 96 k-points, spin-polarised, light settings): 5.5 min on 16 vCPUs (Intel Xeon)"}, {"method": "PBEsol", "program": "our DFT code", "qualified_as": {"magnetic order": "undecided", "net spin moment": "in its own antiferromagnetic order"}, "values": {"magnetic order": "antiferromagnetic", "net spin moment": 0.0, "spin moment of Ni": 0.26}, "volume_above_measured_percent": -2.8, "vCPU_hours": 3.1, "longest_run": "Our DFT code, PBEsol single point (36 atoms, 96 k-points, spin-polarised, light settings): 4.3 min on 16 vCPUs (Intel Xeon)"}, {"method": "revPBE", "program": "our DFT code", "qualified_as": {"magnetic order": "undecided", "net spin moment": "in its own antiferromagnetic order"}, "values": {"magnetic order": "antiferromagnetic", "net spin moment": 0.0, "spin moment of Ni": 0.32}, "volume_above_measured_percent": 3.8, "vCPU_hours": 8.1, "longest_run": "Our DFT code, revPBE single point (36 atoms, 96 k-points, spin-polarised, light settings): 8.8 min on 16 vCPUs (Intel Xeon)"}, {"method": "RPBE", "program": "our DFT code", "qualified_as": {"magnetic order": "undecided", "net spin moment": "in its own antiferromagnetic order"}, "values": {"magnetic order": "antiferromagnetic", "net spin moment": 0.0, "spin moment of Ni": 0.33}, "volume_above_measured_percent": 4.7, "vCPU_hours": 9.9, "longest_run": "Our DFT code, RPBE single point (18 atoms, 196 k-points, spin-polarised, light settings): 7.2 min on 16 vCPUs (Intel Xeon)"}], "GGAs with dispersion forces": [{"method": "BEEF-vdW", "program": "VASP 6.6.1", "qualified_as": {"magnetic order": "undecided"}, "values": {"magnetic order": "ferromagnetic", "net spin moment": 1.36, "spin moment of Ni": 0.31}, "volume_above_measured_percent": 3.6}, {"method": "optB86b-vdW", "program": "VASP 6.6.1", "qualified_as": {"magnetic order": "undecided"}, "values": {"magnetic order": "ferromagnetic", "net spin moment": 1.13, "spin moment of Ni": 0.25}, "volume_above_measured_percent": -0.7}, {"method": "optB88-vdW", "program": "VASP 6.6.1", "qualified_as": {"magnetic order": "undecided"}, "values": {"magnetic order": "ferromagnetic", "net spin moment": 1.13, "spin moment of Ni": 0.24}, "volume_above_measured_percent": 1.2}, {"method": "PBE+D3", "program": "our DFT code", "qualified_as": {"magnetic order": "undecided", "net spin moment": "in its own antiferromagnetic order"}, "values": {"magnetic order": "antiferromagnetic", "net spin moment": 0.0, "spin moment of Ni": 0.28}, "volume_above_measured_percent": -1.7, "vCPU_hours": 3.1, "longest_run": "Our DFT code, PBE+D3 single point (36 atoms, 96 k-points, spin-polarised, light settings): 2.7 min on 16 vCPUs (AMD EPYC)"}, {"method": "rev-vdW-DF2", "program": "VASP 6.6.1", "qualified_as": {"magnetic order": "undecided"}, "values": {"magnetic order": "ferromagnetic", "net spin moment": 1.11, "spin moment of Ni": 0.24}, "volume_above_measured_percent": -0.4}, {"method": "revPBE+D3", "program": "our DFT code", "qualified_as": {"magnetic order": "undecided", "net spin moment": "in its own antiferromagnetic order"}, "values": {"magnetic order": "antiferromagnetic", "net spin moment": 0.0, "spin moment of Ni": 0.29}, "volume_above_measured_percent": -2.8, "vCPU_hours": 3.2, "longest_run": "Our DFT code, revPBE+D3 single point with band energies (36 atoms, 300 k-points, bands at 66 k-points, spin-polarised): 2.8 min on 16 vCPUs (Intel Xeon)"}, {"method": "rVV10", "program": "VASP 6.6.1", "qualified_as": {"magnetic order": "undecided"}, "values": {"magnetic order": "ferromagnetic", "net spin moment": 1.26, "spin moment of Ni": 0.27}, "volume_above_measured_percent": 3.3}, {"method": "vdW-DF-cx", "program": "VASP 6.6.1", "qualified_as": {"magnetic order": "undecided"}, "values": {"magnetic order": "ferromagnetic", "net spin moment": 1.12, "spin moment of Ni": 0.24}, "volume_above_measured_percent": -2.1}, {"method": "vdW-DF2", "program": "VASP 6.6.1", "qualified_as": {"magnetic order": "undecided"}, "values": {"magnetic order": "ferromagnetic", "net spin moment": 1.2, "spin moment of Ni": 0.26}, "volume_above_measured_percent": 9.8}, {"method": "vdW-DF3-opt2", "program": "VASP 6.6.1", "qualified_as": {"magnetic order": "undecided"}, "values": {"magnetic order": "ferromagnetic", "net spin moment": 1.1, "spin moment of Ni": 0.24}, "volume_above_measured_percent": -0.7}], "meta-GGAs": [{"method": "LAK", "program": "VASP 6.6.1", "qualified_as": {"net spin moment": "in its own antiferromagnetic order"}, "values": {"magnetic order": "antiferromagnetic", "net spin moment": 0.0, "spin moment of Ni": 0.77}, "volume_above_measured_percent": 5.6}, {"method": "MS2", "program": "VASP 6.6.1", "qualified_as": {"magnetic order": "undecided", "net spin moment": "in its own antiferromagnetic order"}, "notes": ["In our tests on magnetic metals, MS2's runs in VASP on one structure settled in states up to 0.17 eV per atom apart."], "values": {"magnetic order": "antiferromagnetic", "net spin moment": 0.0, "spin moment of Ni": 0.56}, "volume_above_measured_percent": -3.0}, {"method": "revTPSS", "program": "VASP 6.6.1", "qualified_as": {"magnetic order": "undecided"}, "values": {"magnetic order": "ferromagnetic", "net spin moment": 1.52, "spin moment of Ni": 0.33}, "volume_above_measured_percent": -3.2}, {"method": "r²SCAN", "program": "our DFT code", "qualified_as": {"magnetic order": "undecided", "net spin moment": "in its own antiferromagnetic order"}, "notes": ["In our tests r²SCAN made most magnetic metals' net moments too large, a few by over half. A weak moment can be several times too large, and even a large one may not be real."], "values": {"magnetic order": "antiferromagnetic", "net spin moment": 0.0, "spin moment of Ni": 0.49}, "volume_above_measured_percent": -1.1, "vCPU_hours": 7.6, "longest_run": "Our DFT code, r²SCAN single point (18 atoms, 196 k-points, spin-polarised, light settings): 10 min on 16 vCPUs (Intel Xeon)"}, {"method": "r²SCAN", "program": "VASP 6.6.1", "qualified_as": {"magnetic order": "undecided", "net spin moment": "in its own antiferromagnetic order"}, "notes": ["In our tests r²SCAN made most magnetic metals' net moments too large, a few by over half. A weak moment can be several times too large, and even a large one may not be real."], "values": {"magnetic order": "antiferromagnetic", "net spin moment": 0.0, "spin moment of Ni": 0.49}, "volume_above_measured_percent": -1.2}, {"method": "r²SCAN+D3", "program": "our DFT code", "qualified_as": {"magnetic order": "undecided", "net spin moment": "in its own antiferromagnetic order"}, "notes": ["In our tests, without D3, r²SCAN made most magnetic metals' net moments too large, a few by over half. A weak moment can be several times too large, and even a large one may not be real."], "values": {"magnetic order": "antiferromagnetic", "net spin moment": 0.0, "spin moment of Ni": 0.48}, "volume_above_measured_percent": -2.6, "vCPU_hours": 7.8, "longest_run": "Our DFT code, r²SCAN+D3 single point (18 atoms, 196 k-points, spin-polarised, light settings): 4.2 min on 16 vCPUs (Intel Xeon)"}, {"method": "r²SCAN+D4", "program": "our DFT code", "qualified_as": {"magnetic order": "undecided", "net spin moment": "in its own antiferromagnetic order"}, "notes": ["In our tests, without D4, r²SCAN made most magnetic metals' net moments too large, a few by over half. A weak moment can be several times too large, and even a large one may not be real."], "values": {"magnetic order": "antiferromagnetic", "net spin moment": 0.0, "spin moment of Ni": 0.48}, "volume_above_measured_percent": -2.0, "vCPU_hours": 6.1, "longest_run": "Our DFT code, r²SCAN+D4 single point (36 atoms, 96 k-points, spin-polarised, light settings): 3.5 min on 16 vCPUs (Intel Xeon)"}, {"method": "r²SCAN+rVV10", "program": "our DFT code", "qualified_as": {"magnetic order": "undecided", "net spin moment": "in its own antiferromagnetic order"}, "notes": ["In our tests, without rVV10, r²SCAN made most magnetic metals' net moments too large, a few by over half. A weak moment can be several times too large, and even a large one may not be real."], "values": {"magnetic order": "antiferromagnetic", "net spin moment": 0.0, "spin moment of Ni": 0.48}, "volume_above_measured_percent": -2.2, "vCPU_hours": 5.9, "longest_run": "Our DFT code, r²SCAN+rVV10 single point (18 atoms, 196 k-points, spin-polarised, light settings): 2.2 min on 16 vCPUs (AMD EPYC)"}], "hybrid functionals": [{"method": "B3LYP", "program": "our DFT code", "qualified_as": {"magnetic order": "undecided"}, "notes": ["In a magnetic alloy or element, B3LYP has several states of the d orbitals, and one of lower symmetry may lie below this one. In our tests in HSE06 one did in four of eight such metals, by 0.04 to 0.21 eV per atom. Opposed spins can themselves lower the symmetry and reach such a state, so the difference between the two orders may be off by as much."], "values": {"magnetic order": "ferromagnetic", "net spin moment": 2.13, "spin moment of Ni": 0.71}, "volume_above_measured_percent": 4.4, "vCPU_hours": 67, "longest_run": "Our DFT code, B3LYP relaxation (36 atoms, 25 k-points, spin-polarised, 7 steps): 61 min on 32 vCPUs (AMD EPYC)"}, {"method": "HSE06", "program": "our DFT code", "qualified_as": {"magnetic order": "undecided", "net spin moment": "in its own antiferromagnetic order"}, "notes": ["In a magnetic alloy or element, HSE06 has several states of the d orbitals, and one of lower symmetry may lie below this one. In our tests in HSE06 one did in four of eight such metals, by 0.04 to 0.21 eV per atom. Opposed spins can themselves lower the symmetry and reach such a state, so the difference between the two orders may be off by as much."], "values": {"magnetic order": "antiferromagnetic", "net spin moment": 0.0, "spin moment of Ni": 0.81}, "volume_above_measured_percent": 0.6, "vCPU_hours": 43, "longest_run": "Our DFT code, HSE06 relaxation (36 atoms, 25 k-points, spin-polarised, 5 steps): 32 min on 32 vCPUs (AMD EPYC)"}, {"method": "HSE06+D3", "program": "our DFT code", "qualified_as": {"magnetic order": "undecided", "net spin moment": "in its own antiferromagnetic order"}, "notes": ["In a magnetic alloy or element, HSE06+D3 has several states of the d orbitals, and one of lower symmetry may lie below this one. In our tests in HSE06 one did in four of eight such metals, by 0.04 to 0.21 eV per atom. Opposed spins can themselves lower the symmetry and reach such a state, so the difference between the two orders may be off by as much."], "values": {"magnetic order": "antiferromagnetic", "net spin moment": 0.0, "spin moment of Ni": 0.77}, "volume_above_measured_percent": -4.3, "vCPU_hours": 37, "longest_run": "Our DFT code, HSE06+D3 relaxation (36 atoms, 16 k-points, spin-polarised, 6 steps): 28 min on 32 vCPUs (Intel Xeon)"}, {"method": "HSEsol", "program": "our DFT code", "qualified_as": {"magnetic order": "undecided", "net spin moment": "in its own antiferromagnetic order"}, "notes": ["In a magnetic alloy or element, HSEsol has several states of the d orbitals, and one of lower symmetry may lie below this one. In our tests in HSE06 one did in four of eight such metals, by 0.04 to 0.21 eV per atom. Opposed spins can themselves lower the symmetry and reach such a state, so the difference between the two orders may be off by as much."], "values": {"magnetic order": "antiferromagnetic", "net spin moment": 0.0, "spin moment of Ni": 0.76}, "volume_above_measured_percent": -2.9, "vCPU_hours": 43, "longest_run": "Our DFT code, HSEsol relaxation (36 atoms, 25 k-points, spin-polarised, 8 steps): 33 min on 32 vCPUs (AMD EPYC)"}, {"method": "PBE0", "program": "our DFT code", "qualified_as": {"magnetic order": "undecided"}, "notes": ["In a magnetic alloy or element, PBE0 has several states of the d orbitals, and one of lower symmetry may lie below this one. In our tests in HSE06 one did in four of eight such metals, by 0.04 to 0.21 eV per atom. Opposed spins can themselves lower the symmetry and reach such a state, so the difference between the two orders may be off by as much."], "values": {"magnetic order": "ferrimagnetic", "net spin moment": 0.15, "spin moment of Ni": 0.81}, "volume_above_measured_percent": 0.6, "vCPU_hours": 60, "longest_run": "Our DFT code, PBE0 relaxation (36 atoms, 25 k-points, spin-polarised, 7 steps): 38 min on 32 vCPUs (AMD EPYC)"}, {"method": "r²SCAN0", "program": "our DFT code", "notes": ["In a magnetic alloy or element, r²SCAN0 has several states of the d orbitals, and one of lower symmetry may lie below this one. In our tests in HSE06 one did in four of eight such metals, by 0.04 to 0.21 eV per atom. Opposed spins can themselves lower the symmetry and reach such a state, so the difference between the two orders may be off by as much."], "values": {"magnetic order": "ferrimagnetic", "net spin moment": 0.36, "spin moment of Ni": 1.21}, "volume_above_measured_percent": 2.3, "vCPU_hours": 90, "longest_run": "Our DFT code, r²SCAN0 relaxation (36 atoms, 25 k-points, spin-polarised, 7 steps): 56 min on 32 vCPUs (AMD EPYC)"}, {"method": "r²SCANh", "program": "our DFT code", "qualified_as": {"magnetic order": "undecided", "net spin moment": "in its own antiferromagnetic order"}, "notes": ["In a magnetic alloy or element, r²SCANh has several states of the d orbitals, and one of lower symmetry may lie below this one. In our tests in HSE06 one did in four of eight such metals, by 0.04 to 0.21 eV per atom. Opposed spins can themselves lower the symmetry and reach such a state, so the difference between the two orders may be off by as much."], "values": {"magnetic order": "antiferromagnetic", "net spin moment": 0.0, "spin moment of Ni": 0.68}, "volume_above_measured_percent": -0.6, "vCPU_hours": 135, "longest_run": "Our DFT code, r²SCANh relaxation (36 atoms, 25 k-points, spin-polarised, 6 steps): 76 min on 32 vCPUs (AMD EPYC)"}]}, "without_a_value": [{"methods": ["SCAN in VASP"], "why": "Our set-up doesn't run it."}, {"methods": ["PBE+U in our DFT code"], "why": "Our set-up doesn't run it: PBE+U's Hubbard U and elements' energies were fitted to oxides, and don't hold in an alloy."}, {"methods": ["OFR2 in VASP"], "why": "Our set-up doesn't run it."}]}